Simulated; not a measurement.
{"formula": "CsNb(PO4)2", "space_group": "C2/m", "property": "lattice thermal conductivity", "of": {"temperature_K": 300}, "method": {"name": "the phonons' Boltzmann equation by relaxation times, with three-phonon and isotope scattering, and wave-like tunnelling between branches, on forces from r²SCAN", "program": "The DFT code and phono3py 4.13, with our own scripts for the force constants", "known_error": "In our tests near 300 K, some in PBEsol, crystals that were too anharmonic for this method or had imaginary modes came out at 0.3 to 4 times the measured value."}, "notes": ["An element's sites are numbered in the order in which the structure lists them.", "Wavevectors q are in the reciprocal axes of the conventional cell.", "The remaining notes are on the crystal's structure and ground state.", "In a wide-gap oxide of Ti, V, Nb, Ta, Mo or W, the gap in r²SCAN is typically 0 to 15% below the measured edge of absorption, by our tests."], "caution": "Some of these results are doubtful; see the notes after them.", "structure": {"cell": {"a": 8.737, "b": 5.26, "c": 8.863, "beta": 93.48}, "sites": [["Cs", "2a", 0, 0, 0], ["Nb", "2c", 0, 0, 0.5], ["P", "4i", 0.3569, 0, 0.6924], ["O", "4i", 0.2114, 0, 0.5811], ["O", "4i", 0.322, 0, 0.8535], ["O", "8j", 0.0482, 0.264, 0.3517]], "relaxed_in": "r²SCAN", "starting_structure": "a measured one from the Crystallography Open Database"}, "values": {"conductivity_W_per_m_K": null}, "ground_state": {"method": "r²SCAN", "program": "dft", "energy_above_hull_meV_per_atom": 0, "magnetic_order": "none"}, "notes_on_the_results": {"notes": ["The conductivity isn't settled, since the fitted force constants give imaginary phonons, among them one of 22i cm⁻¹ at q = (2/3, 0, 1/3) (in the Brillouin zone of C2/m), with 95% of its kinetic energy on O (79% on O3 and 14% on O2), so the crystal may be unstable at 0 K in this method, though the error from the fit or the k-points can be as large in a soft mode.", "With the imaginary modes simply left out, phono3py gives 0.96 W/(m K) at 300 K, as a mean over directions, with principal values from 0.42 to 1.4. That is by relaxation times and tunnelling, and without four-phonon scattering. It may be far off, and counts as no value. In our test in DFT, five real crystals with modes of up to 110i cm⁻¹ came out at 0.3 to 1.9 times their measured conductivities.", "Its harmonic spectrum, by frozen waves, leaves it unsettled whether any mode is imaginary. The lowest came out at 15i cm⁻¹ at q = (1/2, 0, −1/4)."]}, "run_times": {"this_property": ["Drawing of randomly displaced supercells: 2 s on 4 vCPUs (AMD EPYC).", "r²SCAN single point, 72 runs: from 11 s (36 atoms, 6 k-points) to 29 s (60 atoms, 4 k-points) on 4 vCPUs (AMD EPYC), summing to 25 min.", "r²SCAN single point, 50 runs: from 9 s (48 atoms, 2×2×2 k-mesh) to 15 s (60 atoms, 6 k-points) on 16 vCPUs (AMD EPYC), summing to 9.2 min.", "r²SCAN DFPT permittivity and Born charges with their ground state (12 atoms, 50 k-points, further k-points of its own for the field's response): 13 s on 16 vCPUs (AMD EPYC).", "phono3py, harmonic phonons, after a fit of force constants to given forces (12 atoms, 770 q-points): 64 s on 16 vCPUs (Intel Xeon).", "phono3py, phonon Boltzmann transport by relaxation times with three-phonon scattering, after a fit of force constants to given forces (12 atoms, 770 q-points): 3.6 min on 16 vCPUs (Intel Xeon).", "Together these used 5.4 vCPU-hours."]}}